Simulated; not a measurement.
{"formula": "Mo3S4", "space_group": "R-3", "property": "dilute substitutional solute", "of": {"solute": "Co"}, "method": {"name": "r²SCAN supercell, relaxed in a fixed cell and corrected for its strain", "program": "dft", "known_error": "In pure non-magnetic metals, plain r²SCAN missed 22 measured heats of solution by 0.13 eV on average and up to 0.5, 32 changes of volume by 0.6 Å³ and up to 3.8, with transition metals' the worst, and 18 bindings with a vacancy by 0.07 eV and up to 0.2, and all three heats at saturation were 0.3 to 0.7 eV too high; no compound was checked."}, "notes": ["One atom of Co took the place of one of Mo or S in a supercell of 56 atoms that repeats every 11.0 Å, and the atoms were relaxed in the fixed cell. Each of three unlike sites was calculated.", "An element's sites are numbered in the order in which the structure lists them."], "values": {"replaces": "Mo", "heat_of_solution_from_its_element_eV": 0.72, "chemical_potential_of_the_replaced_atom_for_that_heat_from_its_element_eV": 0.0, "heat_of_solution_at_saturation_eV": 0.72, "change_of_volume_Å3_per_solute_atom": 1.7}, "structure": {"cell": {"a": 9.243, "c": 10.955}, "sites": [["Mo", "18f", 0.0137, 0.1743, 0.3896], ["S", "6c", 0, 0, 0.2206], ["S", "18f", 0.019, 0.3785, 0.2476]], "relaxed_in": "r²SCAN", "starting_structure": "a measured one from the Crystallography Open Database"}, "ground_state": {"method": "r²SCAN", "program": "dft", "energy_above_hull_meV_per_atom": 51, "magnetic_order": "none"}, "notes_on_the_results": {"notes": ["Its heat of solution on Mo is 0.72 eV, counted from ferromagnetic fcc Co (space group Fm-3m, lower in r²SCAN than its usual form). By these energies the host lies above a mixture of other phases, and so can't grow in equilibrium. The conditions that those would set stand in for its growth, with a chemical potential, counted from the element at 0 K, of 0.00 eV for Mo. The heat would be 1.90 eV on S1 and 2.09 eV on S2. None of the compounds of Co that were calculated would form first in that growth, so the heat at saturation is the same. The higher the heat at saturation, the less dissolves. The host lies 51 meV per atom above its competing phases of other formulas, and is taken as level with them for the chemical potentials, which is a convention: setting them by the host and some of those phases could move a heat by many times that much. r²SCAN puts the magnetic metal Co too low in energy beside many of its compounds, so a heat that is counted from it may be some tenths of an eV too high, above all where the solute loses its moment.", "With the Co on Mo, relaxing moves the nearest atoms: 5 S by 0.03 to 0.25 Å inwards; 4 Mo by 0.06 Å inwards on average. The Co ends 0.11 Å off the site, and as nearest neighbours has 5 S at 2.25 to 2.44 Å and 4 Mo at 2.65 to 2.75 Å. By the cell's stress and the host's bulk modulus, each atom of Co would swell the crystal by 1.7 Å³, or 9% of a mean atom's volume. The Co has next to no moment.", "On S1 the Co would change the volume by +4.9 Å³, ends 1.50 Å off the site, has a moment of 1.95 μB, and has 2 S at 2.22 to 2.49 Å and 2 Mo at 2.53 to 2.64 Å. On S2 it would change the volume by +1.9 Å³, ends 0.59 Å off the site, has a moment of 2.07 μB, and has 1 S at 2.52 Å and 4 Mo at 2.64 to 2.90 Å.", "No site between the atoms was calculated. Each cell was relaxed again after the Co had been pushed 0.3 Å off its place, so that no symmetry could hold it. That lowered the cell's energy by 0.47 eV for the lone Co on S1, and the results above are for that form. A lower form may still have been missed. Zero-point motion and the entropy of vibrations are left out."]}, "run_times": {"this_property": ["Choice of a supercell: 3 s on 16 vCPUs (AMD EPYC).", "r²SCAN single point, 11 runs: from 13 s (14 atoms, 640 k-points) to 15 min (56 atoms, 160 k-points, spin-polarised) on 16 vCPUs (AMD EPYC), summing to 45 min.", "r²SCAN relaxation in a fixed cell, 14 runs (56 atoms, 3×3×3 k-mesh): from 51 s (8 steps) to 13 min (spin-polarised, 18 steps) on 16 vCPUs, summing to 56 min.", "Together these used 27 vCPU-hours.", "Its runs, timed or not, include those on the perfect crystal, but not any shared ones behind its elements' energies and its competing phases."]}}